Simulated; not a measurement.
{"formula": "Y2Pd5Zn2In", "space_group": "P4/mbm", "property": "relaxed structure and formation energy", "method": {"name": "r²SCAN", "program": "dft", "known_error": "On alloys and other crystals with few anions or none in our tests, it missed measured formation enthalpies by 0.05 eV per atom and volumes by 1.5% on average. Its competing phases and elements may have used any of our builds. Put on one zero, their energies agreed within 0.13 meV per atom in nine of ten, but about one magnetic run in fifty ended in another state."}, "notes": ["A learned potential took the relaxation's first steps, and DFT finished it. No distortion of lower symmetry was looked for, except any that an order of spins or orbitals brings, so the crystal may be unstable against one.", "The hull is built from a list of measured and predicted phases of these elements, in the same method. Most of those were relaxed by a learned potential and then loosely by DFT, which in a few left the potential's cell as it was.", "In our tests the cohesive energies of 22 transition metals missed by 0.4 eV per atom on average, and a compound carries its elements' errors in proportion.", "The states at the Fermi level are averaged over about 0.1 eV.", "A label such as Pd1 counts that element's sites, in the structure's order.", "Our list of phases has no other structure of this formula, so none was compared."], "structure": {"cell": {"a": 9.701, "c": 3.768}, "sites": [["Y", "4g", 0.1765, 0.6765, 0], ["Pd", "2c", 0, 0.5, 0.5], ["Pd", "8j", 0.0674, 0.2089, 0.5], ["Zn", "4g", 0.3798, 0.8798, 0], ["In", "2a", 0, 0, 0]], "relaxed_in": "r²SCAN", "before_relaxation": {"source": "a calculated one from the Alexandria database", "space_group": "P4/mbm", "cell": {"a": 9.773, "c": 3.814}, "sites": [["Y", "4g", 0.1764, 0.6764, 0], ["Pd", "2c", 0, 0.5, 0.5], ["Pd", "8j", 0.0674, 0.2081, 0.5], ["Zn", "4g", 0.3799, 0.8799, 0], ["In", "2a", 0, 0, 0]]}}, "values": {"formation_energy_eV_per_atom": -0.748, "energy_above_hull_meV_per_atom": 49, "cohesive_energy_eV_per_atom": 4.16, "band_gap_eV": 0.0, "states_at_fermi_level_per_eV_per_atom": 0.45, "unenhanced_sommerfeld_coefficient_mJ_per_K2_per_mol_of_atoms": 1.07, "density_g_per_cm3": 8.95, "volume_Å3_per_atom": 17.73, "magnetic_order": "none", "dimensions_of_bonding": 3, "is_polar": false, "nearest_neighbours_Å": {"Pd–Zn": 2.5, "Y–Zn": 2.79, "Pd–In": 2.84}, "neighbours": {"Y": "3 Zn (1 at 2.79 and 2 at 2.93 Å), 10 Pd (2 at 3.07, 4 at 3.13 and 4 at 3.22 Å) and 2 In at 3.57 Å", "Pd1": "4 Zn at 2.50 Å, 4 Pd at 2.90 Å and 4 Y at 3.07 Å", "Pd2": "2 Zn at 2.56 Å (95° apart), 2 In at 2.84 Å, 4 Pd (1 at 2.90, 2 at 3.01 and 1 at 3.07 Å) and 4 Y (2 at 3.13 and 2 at 3.22 Å)", "Zn": "6 Pd (2 at 2.50 and 4 at 2.56 Å) and 3 Y (1 at 2.79 and 2 at 2.93 Å)", "In": "8 Pd at 2.84 Å and 4 Y at 3.57 Å"}, "shortest_distances_of_other_pairs_Å": {"Zn–Zn": 3.3, "Y–Y": 3.77, "In–In": 3.77, "Zn–In": 3.86}, "lowest_mixture_of_other_formulas": [{"formula": "YPd2In", "space_group": "P6_3/mmc", "share_of_atoms": 0.4, "formation_energy_eV_per_atom": -0.876, "structure_is_by_analogy": true}, {"formula": "YPd2Zn", "space_group": "P6_3/mmc", "share_of_atoms": 0.4, "formation_energy_eV_per_atom": -0.82, "structure_is_by_analogy": true}, {"formula": "PdZn", "space_group": "P4/mmm", "share_of_atoms": 0.2, "formation_energy_eV_per_atom": -0.596, "structure_is_from": "the Materials Project"}], "energy_above_that_mixture_meV_per_atom": 49}, "notes_on_the_results": {"notes": ["The formation energy is relative to hcp Y (ferromagnetic in r²SCAN, unlike the real metal; the moments lower that metal by about 40 meV per Y atom), fcc Pd (ferromagnetic in r²SCAN, unlike the real metal; the moments lower that metal by about 10 meV per Pd atom), hcp Zn and tetragonal In.", "No lower state came from starting with parallel or opposed spins."]}, "run_times": {"relaxation_and_ground_state": ["The learned potential PET-MAD, first guess at the structure, which DFT may not use (20 atoms): 14 s on 4 vCPUs (AMD EPYC).", "r²SCAN single point, 6 runs (20 atoms): from 19 s (24 k-points, spin-polarised) to 49 s (90 k-points, spin-polarised, light settings) on 4 vCPUs (Intel Xeon), summing to 3.5 min.", "r²SCAN single point, 6 runs: from 16 s (20 atoms, 90 k-points, spin-polarised, light settings) to 41 s (40 atoms, 54 k-points, spin-polarised, light settings) on 16 vCPUs (Intel Xeon), summing to 2.7 min.", "r²SCAN relaxation, 2 runs (20 atoms): 17 s (108 k-points, 5 steps) and 23 s (252 k-points, 4 steps) on 16 vCPUs (Intel Xeon).", "r²SCAN single point with band energies (20 atoms, 112 k-points, bands at 87 k-points): 34 s on 16 vCPUs (Intel Xeon).", "Together these used 78 vCPU-minutes."]}}